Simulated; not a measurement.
{"formula": "Co2Rh4Ir5", "space_group": "C2/m", "property": "Bader charges", "method": {"name": "r²SCAN, with Bader's analysis of the density", "program": "our DFT code", "known_error": "In our tests on over 100 crystals, our DFT code's and VASP's mean charges of an element differed by 0.01 e in the median, and by about 0.3 e at most, in perchlorates, where our DFT code's match a calculation with all the electrons."}, "notes": ["Sites are numbered by element in the order of the structure's list, and are given only where an element's atoms differ by 0.05 e or more.", "A Bader charge is not an oxidation state: in a salt it's usually smaller, and in an alloy it also counts how the atoms share the space.", "Our own script averages the atoms' charges, and gives any maximum of the density on a bond between two like atoms of a non-metal or metalloid to those atoms.", "Electrons between the atoms, as in an electride, count as an atom's unless the density has a maximum there.", "The values leave out spin–orbit coupling.", "The remaining notes are on the crystal's structure and ground state.", "r²SCAN puts the magnetic metals Cr, Fe and Co too low in energy beside many of their compounds, so one that has been made can seem unstable, most of all where that element is among its competing phases.", "r²SCAN can give a metal moments that are too large, or that the real one lacks, and can choose the wrong order."], "structure": {"cell": {"a": 17.52, "b": 2.685, "c": 6.547, "beta": 104.66}, "sites": [["Co", "4i", 0.0898, 0, 0.7283], ["Rh", "4i", 0.181, 0, 0.456], ["Rh", "4i", 0.4563, 0, 0.6333], ["Ir", "2a", 0, 0, 0], ["Ir", "4i", 0.2748, 0, 0.1834], ["Ir", "4i", 0.3643, 0, 0.9142]], "relaxed_in": "r²SCAN", "starting_structure": "a calculated one from the Alexandria database"}, "values": {"mean_charges_e": {"Co": 0.48, "Rh": -0.05, "Ir": -0.15}, "charges_of_unlike_sites_e": {"Rh1": 0.03, "Rh2": -0.12}, "mean_basin_volumes_Å3": {"Co": 10.0, "Rh": 13.7, "Ir": 14.8}}, "ground_state": {"method": "r²SCAN", "program": "our DFT code", "energy_above_hull_meV_per_atom": 43, "magnetic_order": "antiferromagnetic"}, "run_times": {"this_property": ["Our DFT code, r²SCAN single point with Bader charges (22 atoms, 360 k-points, spin-polarised): 3.0 min on 16 vCPUs (AMD EPYC)."]}}